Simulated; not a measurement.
{"formula": "Ti5RuZn4", "space_group": "P4/mmm", "property": "electric field gradients and quadrupole couplings", "method": {"name": "r²SCAN", "program": "dft", "known_error": "In our tests on 74 crystals, none a known magnet or with a U, 83 quadrupole couplings lay typically 10% from the measured ones, but small ones can be far off, and in four salts with nearly degenerate d orbitals Fe's Mössbauer splittings were mostly 1.6 to 3 times too large."}, "notes": ["The gradients are for atoms at rest. Vzz is the tensor's principal value of largest size. A coupling is the size of eQVzz/h, for the isotope's tabulated quadrupole moment Q (Stone, IAEA, INDC(NDS)-0833, 2021). A site's number counts its element's sites in the structure's order.", "The gradients are those of the magnetic state, whose order, uneven filling of the orbitals or slight distortion can give a site a gradient or an asymmetry that the structure's symmetry forbids. Where it makes a site's atoms differ, the largest is given. An NQR line leaves out the hyperfine field of that order, which would split it."], "caution": "Some of these results are doubtful; see the notes after them.", "structure": {"cell": {"a": 3.104, "c": 15.617}, "sites": [["Ti", "1a", 0, 0, 0], ["Ti", "2g", 0, 0, 0.2018], ["Ti", "2g", 0, 0, 0.4041], ["Ru", "1d", 0.5, 0.5, 0.5], ["Zn", "2h", 0.5, 0.5, 0.1005], ["Zn", "2h", 0.5, 0.5, 0.3027]], "relaxed_in": "r²SCAN", "starting_structure": "a calculated one from the Alexandria database"}, "values": {"sites": {"Ti1": {"Vzz_1e21_V_per_m2": 0.11, "asymmetry": 0.0, "isotope": "49Ti", "quadrupole_coupling_size_MHz": 0.632, "highest_NQR_line_MHz": 0.135}, "Ti2": {"Vzz_1e21_V_per_m2": -0.07, "asymmetry": 0.0, "isotope": "49Ti", "quadrupole_coupling_size_MHz": 0.393, "highest_NQR_line_MHz": 0.084}, "Ti3": {"Vzz_1e21_V_per_m2": -0.17, "asymmetry": 0.0, "isotope": "49Ti", "quadrupole_coupling_size_MHz": 1.0, "highest_NQR_line_MHz": 0.214}, "Ru": {"Vzz_1e21_V_per_m2": -1.32, "asymmetry": 0.0, "isotope": "101Ru", "quadrupole_coupling_size_MHz": 14.7, "highest_NQR_line_MHz": 4.41}, "Zn1": {"Vzz_1e21_V_per_m2": 0.24, "asymmetry": 0.0, "Vzz_axis": "along c", "isotope": "67Zn", "quadrupole_coupling_size_MHz": 0.714, "highest_NQR_line_MHz": 0.214}, "Zn2": {"Vzz_1e21_V_per_m2": 0.48, "asymmetry": 0.0, "Vzz_axis": "along c", "isotope": "67Zn", "quadrupole_coupling_size_MHz": 1.42, "highest_NQR_line_MHz": 0.425}}}, "ground_state": {"method": "r²SCAN", "program": "dft", "energy_above_hull_meV_per_atom": 35, "magnetic_order": "antiferromagnetic"}, "notes_on_the_results": {"notes": ["At Zn1, a coarser mesh of k-points changes the gradient by 7%.", "At Ti1, Ti2, Ti3 and Ru, a coarser mesh of k-points may change the gradient by up to a quarter, or by 0.04 × 10²¹ V/m² where it is small.", "The remaining notes are on the crystal's structure and ground state.", "DFT often gives a metal weak moments that the real one lacks, so this one's may not be real."]}, "run_times": {"this_property": ["r²SCAN single point with electric field gradients, 2 runs (20 atoms, spin-polarised): 53 s (288 k-points) and 98 s (648 k-points) on 16 vCPUs."]}}